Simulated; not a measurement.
{"formula": "CoInTiS3", "space_group": "P2_1/m", "property": "electronic permittivity and Born charges", "method": {"name": "HSE06 perturbation theory, with the ions held, on the structure from r²SCAN, in its magnetic order", "program": "dft", "known_error": "In our tests of HSE06 on 15 magnetic insulators, beside four in which it gave no value or didn't finish, the electronic permittivity was typically 6% from the measured one, and no crystal's mean error was much over 10%, except in two compounds of Eu, whose values were 20 and 51% too high, but no tested crystal was made of layers or chains."}, "notes": ["The indices and the reflectance, at normal incidence, hold well below the gap and above the vibrations, and the polarisability is by Clausius and Mossotti's relation. A single permittivity is a mean over directions, and the single index and the reflectance follow from the mean electronic permittivity. The principal indices are listed lowest first, and the birefringence is their spread.", "Tensors have x along a and y in the plane of a and b, and a Born tensor is that of the atom at its site's listed position, with a row for each direction of the field. An element's sites are numbered in the structure's order.", "The structure's stability wasn't tested in HSE06.", "The remaining notes are on the crystal's structure and ground state.", "A non-collinear magnetic order, of which none was calculated, may be lower.", "r²SCAN's large moments can open a gap in a chalcogenide or pnictide of Fe, Co or Ni that is really a metal, as FeSe is, though a real gap may also be over twice as wide.", "r²SCAN can choose the wrong magnetic order, or give one to a crystal that really has none.", "r²SCAN puts the magnetic metals Cr, Fe and Co too low in energy beside many of their compounds, so this crystal's energy above the hull may be too high."], "caution": "Some of these results are doubtful; see the notes after them.", "values": {"electronic_permittivity": 11.3, "refractive_index": 3.36, "principal_refractive_indices": [2.984, 3.452, 3.613], "birefringence": 0.629, "reflectance_below_the_gap": 0.293, "electronic_polarisability_Å3_per_formula_unit": 22.7, "electronic_permittivity_tensor": [[9.32, 0, 1.04], [0, 13.1, 0], [1.04, 0, 11.5]], "born_charges_e": [{"site": "Co", "mean": -0.07, "tensor": [[0.56, 0, -0.19], [0, -1.37, 0], [-0.23, 0, 0.59]]}, {"site": "In", "mean": 2.39, "tensor": [[3.56, 0, -0.58], [0, 2.27, 0], [-0.67, 0, 1.33]]}, {"site": "Ti", "mean": 4.64, "tensor": [[2.19, 0, 0.91], [0, 6.8, 0], [0.63, 0, 4.93]]}, {"site": "S1", "mean": -2.26, "tensor": [[-2.34, 0, -0.08], [0, -3.44, 0], [0.45, 0, -1.0]]}, {"site": "S2", "mean": -3.14, "tensor": [[-2.55, 0, 0.03], [0, -3.84, 0], [-0.22, 0, -3.04]]}, {"site": "S3", "mean": -1.55, "tensor": [[-1.43, 0, -0.1], [0, -0.41, 0], [0.05, 0, -2.8]]}]}, "structure": {"cell": {"a": 7.755, "b": 3.497, "c": 10.031, "beta": 115.28}, "sites": [["Co", "2e", 0.0627, 0.25, 0.1158], ["In", "2e", 0.3269, 0.25, 0.7814], ["Ti", "2e", 0.7115, 0.25, 0.6643], ["S", "2e", 0.0783, 0.25, 0.3425], ["S", "2e", 0.5457, 0.25, 0.3847], ["S", "2e", 0.7686, 0.25, 0.9173]], "relaxed_in": "r²SCAN", "starting_structure": "a calculated one from the Alexandria database"}, "ground_state": {"method": "r²SCAN", "program": "dft", "energy_above_hull_meV_per_atom": 73, "magnetic_order": "antiferromagnetic"}, "notes_on_the_results": {"notes": ["Those differ slightly, which adds to the error of any difference between the runs, and can by itself fail a check.", "The field's first k-mesh was too coarse, so HSE06's response is from a finer one.", "Light that passes straight through the layers has indices of 3.452 and 3.613, which differ by 0.162.", "Where the gap without exact exchange is narrow or closed, as it is here, HSE06's electronic permittivity can be far off.", "The remaining notes are on the crystal's structure and ground state.", "The crystal's relaxation moved far from the starting structure."]}, "run_times": {"this_property": ["HSE06 single point (12 atoms, 40 k-points, spin-polarised): 2.3 min on 16 vCPUs (Intel Xeon).", "HSE06 DFPT permittivity and Born charges with their ground state (12 atoms, 40 k-points, spin-polarised): 1.7 h on 32 vCPUs (Intel Xeon).", "PBEsol+U single point, 5 runs (12 atoms, spin-polarised): from 11 s (24 k-points, light settings) to 51 s (160 k-points) on 4 vCPUs (Intel Xeon), summing to 2.1 min.", "PBEsol+U search for the lowest filling of the orbitals, 2 runs (12 atoms, 15 k-points, spin-polarised, light settings): 17 to 34 s each on 4 vCPUs (Intel Xeon).", "PBEsol+U single point with band energies, 3 runs (12 atoms, 160 k-points, spin-polarised): from 34 s (bands at 19 k-points) to 79 s (bands at 166 k-points) on 16 vCPUs (Intel Xeon), summing to 2.7 min.", "HSE06 DFPT permittivity and Born charges with their ground state (12 atoms, 150 k-points, further k-points of its own for the field's response, spin-polarised): 78 min on 32 vCPUs (Intel Xeon).", "Together these used 99 vCPU-hours."]}}